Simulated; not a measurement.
{"formula": "CuSb6O8(SO4)2", "space_group": "P-1", "property": "Bader charges", "method": {"name": "r²SCAN+rVV10, with Bader's analysis of the density", "program": "our DFT code", "known_error": "In our tests on over 100 crystals, our DFT code's and VASP's mean charges of an element differed by 0.01 e in the median, and by about 0.3 e at most, in perchlorates, where our DFT code's match a calculation with all the electrons."}, "notes": ["Sites are numbered by element in the order of the structure's list, and are given only where an element's atoms differ by 0.05 e or more.", "A Bader charge is not an oxidation state: in a salt it's usually smaller, and in an alloy it also counts how the atoms share the space.", "Our own script averages the atoms' charges, and gives any maximum of the density on a bond between two like atoms of a non-metal or metalloid to those atoms.", "The values leave out spin–orbit coupling.", "The remaining notes are on the crystal's structure and ground state.", "r²SCAN binds monovalent Cu in oxides too weakly against divalent Cu and the metal, by about 0.1 eV for each Cu atom in our test against measurement. So it makes Cu₂O unstable against CuO and Cu, though the real one is stable.", "Without a U, the gap in r²SCAN+rVV10 of a compound with moments on an open d shell can be several times too narrow.", "r²SCAN+rVV10 can choose the wrong magnetic order, or give one to a crystal that really has none."], "structure": {"cell": {"a": 5.514, "b": 7.654, "c": 9.263, "alpha": 96.38, "beta": 93.7, "gamma": 109.89}, "sites": [["Cu", "1a", 0, 0, 0], ["Sb", "2i", 0.2963, 0.9822, 0.7195], ["Sb", "2i", 0.3423, 0.3561, 0.303], ["Sb", "2i", 0.3432, 0.6635, 0.9829], ["O", "2i", 0.0361, 0.1601, 0.1835], ["O", "2i", 0.058, 0.5187, 0.2715], ["O", "2i", 0.1056, 0.2602, 0.5981], ["O", "2i", 0.2482, 0.85, 0.2533], ["O", "2i", 0.3232, 0.7343, 0.4791], ["O", "2i", 0.3313, 0.129, 0.9227], ["O", "2i", 0.4422, 0.7985, 0.7961], ["O", "2i", 0.4639, 0.48, 0.1278], ["S", "2i", 0.1284, 0.7121, 0.3559]], "relaxed_in": "r²SCAN+rVV10", "starting_structure": "a measured one from the Crystallography Open Database"}, "values": {"mean_charges_e": {"Cu": 1.21, "Sb": 2.04, "O": -1.35, "S": 4.04}, "charges_of_unlike_sites_e": {"O1": -1.25, "O2": -1.41, "O3": -1.42, "O4": -1.41, "O5": -1.44, "O6": -1.25, "O7": -1.29, "O8": -1.28}, "mean_basin_volumes_Å3": {"Cu": 12.0, "Sb": 19.0, "O": 14.4, "S": 3.6}}, "ground_state": {"method": "r²SCAN+rVV10", "program": "our DFT code", "energy_above_hull_meV_per_atom": 9, "magnetic_order": "antiferromagnetic"}, "run_times": {"this_property": ["Our DFT code, r²SCAN+rVV10 single point with Bader charges (50 atoms, 56 k-points, spin-polarised): 2.5 min on 16 vCPUs (AMD EPYC)."]}}